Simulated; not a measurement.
{"formula": "AgCl", "space_group": "Fm-3m", "property": "infrared spectrum", "method": {"name": "r²SCAN, from the harmonic vibrations at Γ and the Born charges", "program": "our DFT code", "known_error": "In our tests of r²SCAN on 200 measured infrared and Raman lines of 41 crystals, half of the frequencies were within 1.6% and nine in ten within 7%, soft ones worst, but no intensity was compared with a measurement."}, "notes": ["By symmetry, the optical modes are T1u, seen in infrared spectra alone.", "The lines are at their harmonic, transverse frequencies. Stability away from Γ wasn't calculated. Intensities are areas, averaged over directions and for a mole of the formula as it's written. A relative one has the largest as 100. Only the main shares of the kinetic energy are given.", "The remaining notes are on the crystal's structure and ground state.", "r²SCAN puts Cu's and Ag's filled d levels too high, so such a compound's gap is typically 1 to 2 eV too narrow, and can close."], "caution": "The crystal's structure or ground state is in some doubt; see the notes after the results.", "structure": {"cell": {"a": 5.545}, "sites": [["Ag", "4a", 0, 0, 0], ["Cl", "4b", 0.5, 0.5, 0.5]], "relaxed_in": "r²SCAN", "starting_structure": "a calculated one from the Materials Project"}, "values": {"infrared_active_lines": 1, "strongest_line_cm-1": 115, "its_intensity_km_per_mol": 217, "total_intensity_km_per_mol": 217, "highest_polar_longitudinal_frequency_cm-1": 179, "lines": [{"frequency_cm-1": 115, "symmetry": "T1u", "relative_intensity": 100, "raman_active": false, "kinetic_energy": "Cl 75%, Ag 25%"}]}, "measured": ["The measured highest zone-centre phonon that isn't an LO mode is 119 cm⁻¹, at 25 K, from reflection spectra, on a bulk crystal (Strimer and co-authors).", "A measured frequency includes anharmonicity, which a harmonic one leaves out, and a mode that the measurement doesn't see can lie higher.", "Measured: zone-centre LO phonon 189 cm⁻¹.", "Measured: zone-centre LO phonon 24 meV, or 194 cm⁻¹.", "Measured: zone-centre LO phonon 24 meV."], "ground_state": {"method": "r²SCAN", "program": "our DFT code", "energy_above_hull_meV_per_atom": 0, "magnetic_order": "none"}, "notes_on_the_results": {"notes": ["The Born charges, as means over directions and each element's atoms, are 1.41 for Ag and −1.41 for Cl. A flat surface's strongest phonon polariton, at which the permittivity is −1, lies at 170 cm⁻¹.", "The remaining notes are on the crystal's structure and ground state.", "The crystal's relaxation began in space group P2_1/m with 4 atoms in the primitive cell, and ended within 0.03 Å of the higher symmetry of space group Fm-3m.", "Only estimates put some other structures of this formula higher, so one may still be lower. They rest partly on a stored DFT result in VASP's r²SCAN+rVV10, shifted by a fit to the scale of our DFT code's r²SCAN, and partly on structures that a learned potential relaxed, and DFT didn't."]}, "run_times": {"this_property": ["Our DFT code, r²SCAN DFPT Γ-point phonons, permittivity and Born charges with their ground state (2 atoms, 6×6×6 k-mesh, further k-points of its own for the field's response): 10 s on 4 vCPUs (Intel Xeon)."]}}